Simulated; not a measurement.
{"material": "amorphous Si₆₂Ca₂₂Al₁₆ oxynitride with 59% N", "family": "silicate glasses and oxynitrides", "design": {"base": "Si", "second": "Al", "second_percent": 16, "third": "Ca", "third_percent": 22, "fourth": null, "fourth_percent": 0, "nitrogen": 59}, "nominal_atomic_percent": {"Al": 6.92, "Ca": 9.51, "N": 33.49, "O": 23.27, "Si": 26.81}, "method": "One cell of this glass, which learned potentials quenched from the melt and DFT then relaxed. One cell's values scatter about the glass's. Springs kept the hot anions from pairing. So fast a quench leaves more disorder than a real glass has, and the composition may really crystallise or unmix. VASP then calculated the cells in r²SCAN+rVV10 at one k-point, without spin. A cell counts as relaxed if no force is over 0.15 eV/Å. A learned potential proposes how the ions follow a strain or a field, and directions in which it slides are pinned. That can leave one cell's modulus a fifth too high. The moduli are Voigt's averages, an upper bound. Neighbours are counted within 1.32 times the cation's usual distance to its three nearest anions, and their means are over the cations. The mean bond length averages each kind of bond's median. The formation energy is from the elements' crystals and molecules, whose runs had their own cutoff and k-meshes, with no correction. The electrons' responses are plain r²SCAN's. The spectrum is of independent electrons on a finer mesh, with the empty bands raised by HSE06's shift. Tauc's line is fitted where α is 30,000 to 200,000 per cm, and no gap is given where it ends well below the cells' lowest transitions. The index is at 633 nm, from ε∞ in a finite field, with that spectrum's dispersion.", "check_against_measurements": {"summary": "Against measurements on dense films and bulk glasses of oxides and oxynitrides, this method's mean error, and its root-mean-square error in a change, were: density 1% low and 5% (45 cases); Young's modulus 18% low and 21% (29 cases); index 1% high and 3% (34 cases); dielectric constant κ 3% low and 37% (76 cases); Tauc gap 13% low and 23% (31 cases, and 1 with no value). Over amorphous materials of all sorts, they were 1% high and 2% for 50 bond lengths, and 1% high and 13% for 53 coordination numbers. No formation energy or thermal conductivity was compared.", "properties": {"density": {"bar": "met", "least_change_taken_as_resolved": "12%"}, "Young's modulus": {"bar": "missed, with an error in a change of 21% (23% among films), against a bar of 11% and 64% for predicting no change", "least_change_taken_as_resolved": "26%"}, "refractive index": {"bar": "missed, with an error in a change of 4.1% among films, against a bar of 3.5% and 19% for predicting no change", "least_change_taken_as_resolved": "7%"}, "dielectric constant κ": {"bar": "missed, with an error in a change of 37% (45% among films), against a bar of 15% and 90% for predicting no change", "least_change_taken_as_resolved": "45%"}, "Tauc gap": {"bar": "missed, with an error in a change of 23%, against a bar of 9% and 39% for predicting no change", "least_change_taken_as_resolved": "26%"}, "mean bond length": {"bar": "missed, with an error in a change of 2.7% among films, against a bar of 2% and 22% for predicting no change", "least_change_taken_as_resolved": "4%"}, "mean coordination number": {"bar": "missed, with an error in a change of 13% (15% among films), against a bar of 10% and 69% for predicting no change", "least_change_taken_as_resolved": "17%"}}}, "atoms_in_the_cell": {"Al": 7, "Ca": 10, "N": 33, "O": 23, "Si": 26}, "density_g_per_cm3": 2.874, "youngs_modulus_gpa": 119.561, "mean_coordination": 4.442, "mean_bond_length_angstrom": 1.961, "formation_energy_ev_per_atom": -2.008, "static_dielectric_constant": 9.616, "refractive_index": 1.846, "tauc_gap_ev": 5.142, "bulk_modulus_gpa": 84.688, "shear_modulus_gpa": 47.269, "electronic_dielectric_constant": 3.324, "hse06_gap_between_levels_at_gamma_ev": 4.363, "failures": [], "structure_from_the_learned_potential": {"cubic_cell_side_angstrom": 10.753, "positions_angstrom": {"Al": [[4.041, 10.178, 9.895], [1.48, 0.85, 2.21], [9.176, 2.183, 6.23], [4.072, 6.242, 1.901], [3.485, 1.659, 4.692], [4.59, 8.297, 7.264], [9.741, 6.697, 7.12]], "Ca": [[5.665, 0.416, 6.767], [10.066, 8.006, 9.861], [4.793, 2.563, 1.811], [0.483, 4.927, 10.54], [10.331, 10.078, 4.293], [9.452, 1.371, 10.278], [6.865, 6.116, 4.582], [6.055, 9.238, 3.703], [1.411, 4.789, 5.356], [3.361, 5.586, 8.711]], "N": [[2.652, 1.343, 6.48], [7.625, 10.463, 10.072], [1.378, 0.95, 0.264], [7.029, 9.419, 7.267], [8.605, 6.47, 3.197], [6.079, 2.113, 8.259], [8.991, 8.661, 1.193], [10.554, 10.294, 9.048], [9.207, 3.646, 2.634], [5.112, 6.009, 0.259], [7.567, 1.73, 1.055], [7.282, 5.165, 9.224], [2.538, 10.424, 8.86], [5.333, 6.92, 8.325], [8.598, 3.38, 7.557], [2.473, 7.205, 1.644], [6.848, 8.138, 10.076], [2.965, 4.054, 7.003], [2.043, 3.528, 0.649], [10.672, 1.265, 3.076], [3.958, 8.372, 10.351], [5.989, 4.599, 6.802], [3.452, 2.385, 9.209], [4.962, 7.131, 3.213], [9.581, 8.515, 7.246], [7.861, 6.676, 6.727], [7.374, 4.603, 1.296], [5.021, 0.87, 10.733], [1.188, 9.524, 6.516], [7.306, 2.103, 5.758], [2.802, 1.99, 2.964], [1.258, 8.964, 0.29], [4.695, 2.978, 5.097]], "O": [[3.593, 4.583, 2.482], [5.488, 3.477, 10.573], [0.585, 6.687, 6.273], [2.921, 7.487, 7.35], [1.174, 2.7, 8.745], [1.882, 9.949, 2.782], [9.886, 5.695, 8.577], [9.824, 0.502, 6.487], [6.532, 9.931, 1.531], [9.891, 6.129, 1.129], [10.275, 3.088, 5.148], [9.467, 3.636, 10.151], [1.0, 3.976, 3.245], [8.058, 8.86, 4.85], [6.606, 2.891, 3.215], [5.184, 7.775, 5.646], [2.54, 7.683, 4.807], [3.875, 9.786, 6.517], [1.722, 6.637, 9.773], [5.217, 9.854, 8.67], [0.152, 8.086, 2.885], [5.261, 0.735, 4.309], [3.883, 5.55, 5.194]], "Si": [[7.589, 9.108, 0.518], [6.622, 0.531, 0.48], [2.541, 10.486, 7.134], [6.371, 4.872, 10.696], [5.091, 2.21, 9.57], [7.748, 3.042, 1.989], [6.634, 5.945, 7.768], [5.314, 7.377, 10.021], [6.812, 9.473, 8.903], [6.101, 2.184, 4.593], [10.458, 2.848, 3.509], [2.437, 7.72, 0.0], [2.323, 3.562, 2.314], [2.021, 2.342, 10.219], [1.509, 8.566, 2.031], [1.772, 7.878, 6.274], [8.83, 4.397, 8.899], [10.436, 9.985, 7.395], [6.924, 3.089, 7.197], [1.221, 10.352, 9.953], [2.572, 2.575, 7.726], [4.407, 4.282, 6.102], [4.091, 7.087, 4.626], [8.057, 8.45, 6.431], [9.528, 7.471, 2.211], [8.788, 5.228, 2.074]]}}, "structure_relaxed_by_dft": {"cubic_cell_side_angstrom": 10.75, "positions_angstrom": {"Al": [[4.038, 10.168, 9.905], [1.457, 0.852, 2.211], [9.177, 2.184, 6.243], [4.072, 6.223, 1.893], [3.466, 1.646, 4.698], [4.652, 8.319, 7.243], [9.742, 6.69, 7.119]], "Ca": [[5.687, 0.408, 6.757], [10.095, 8.008, 9.857], [4.791, 2.541, 1.83], [0.475, 4.94, 10.551], [10.3, 10.078, 4.294], [9.449, 1.384, 10.225], [6.835, 6.079, 4.577], [6.076, 9.227, 3.708], [1.415, 4.814, 5.343], [3.348, 5.632, 8.665]], "N": [[2.642, 1.344, 6.484], [7.625, 10.457, 10.049], [1.374, 0.953, 0.265], [6.964, 9.329, 7.255], [8.568, 6.496, 3.188], [6.051, 2.109, 8.25], [9.019, 8.689, 1.184], [10.547, 10.283, 9.052], [9.205, 3.664, 2.638], [5.093, 5.994, 0.246], [7.599, 1.723, 1.035], [7.268, 5.148, 9.22], [2.541, 10.411, 8.859], [5.343, 6.923, 8.319], [8.585, 3.362, 7.58], [2.466, 7.189, 1.65], [6.85, 8.125, 10.086], [2.961, 4.053, 6.986], [2.02, 3.534, 0.656], [10.663, 1.277, 3.097], [3.961, 8.364, 10.354], [5.985, 4.593, 6.792], [3.438, 2.398, 9.21], [4.978, 7.114, 3.195], [9.566, 8.514, 7.254], [7.869, 6.653, 6.709], [7.364, 4.598, 1.296], [5.021, 0.868, 10.735], [1.193, 9.523, 6.527], [7.304, 2.105, 5.765], [2.79, 1.987, 2.964], [1.268, 8.968, 0.299], [4.691, 2.97, 5.079]], "O": [[3.608, 4.563, 2.476], [5.49, 3.458, 10.584], [0.604, 6.7, 6.298], [2.953, 7.509, 7.338], [1.161, 2.701, 8.74], [1.867, 9.952, 2.78], [9.877, 5.689, 8.576], [9.813, 0.502, 6.494], [6.548, 9.93, 1.529], [9.878, 6.143, 1.134], [10.263, 3.116, 5.164], [9.465, 3.641, 10.167], [1.004, 3.983, 3.253], [8.087, 8.884, 4.847], [6.62, 2.852, 3.206], [5.209, 7.768, 5.622], [2.548, 7.692, 4.798], [3.892, 9.798, 6.508], [1.713, 6.642, 9.767], [5.215, 9.855, 8.678], [0.147, 8.083, 2.9], [5.264, 0.722, 4.308], [3.881, 5.559, 5.194]], "Si": [[7.607, 9.108, 0.51], [6.63, 0.536, 0.467], [2.549, 10.485, 7.136], [6.358, 4.864, 10.692], [5.072, 2.21, 9.571], [7.758, 3.036, 1.979], [6.634, 5.937, 7.76], [5.314, 7.368, 10.019], [6.803, 9.447, 8.898], [6.099, 2.176, 4.595], [10.449, 2.862, 3.524], [2.436, 7.717, 0.008], [2.32, 3.554, 2.314], [2.011, 2.351, 10.223], [1.51, 8.555, 2.042], [1.788, 7.892, 6.273], [8.821, 4.395, 8.908], [10.432, 9.979, 7.396], [6.913, 3.086, 7.204], [1.223, 10.354, 9.951], [2.562, 2.58, 7.722], [4.404, 4.274, 6.083], [4.099, 7.091, 4.607], [8.057, 8.425, 6.418], [9.514, 7.488, 2.215], [8.766, 5.24, 2.08]]}}, "run_times": ["melt and quench on the learned potential PET-MAD-S 1.6 (with VASP's single points, to correct its pressure), 6 runs (97 to 104 atoms): 5,362 to 8,436 s each on 4 vCPUs (AMD EPYC).", "r²SCAN+rVV10 relaxation in VASP, 6 runs (97 to 104 atoms): 302 to 1,426 s each on 16 vCPUs (AMD EPYC, Intel Xeon).", "r²SCAN response to a field in VASP, 4 runs (97 to 104 atoms): 1,335 to 2,182 s each on 16 vCPUs (AMD EPYC).", "r²SCAN+rVV10 force constants in VASP, 4 runs (97 to 104 atoms): 546 to 713 s each on 16 vCPUs (AMD EPYC, Intel Xeon).", "r²SCAN+rVV10 elastic constants in VASP, 6 runs (97 to 104 atoms): 725 to 1,204 s each on 16 vCPUs (AMD EPYC, Intel Xeon).", "HSE06 levels in VASP, 4 runs (97 to 104 atoms): 104 to 287 s each on 16 vCPUs (AMD EPYC).", "r²SCAN optical spectrum in VASP, 4 runs (97 to 104 atoms): 649 to 771 s each on 16 vCPUs (AMD EPYC)."]}